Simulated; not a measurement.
{"formula": "Ca3Au2", "space_group": "P4/mbm", "property": "Bader charges", "method": {"name": "r²SCAN, with Bader's analysis of the density", "program": "our DFT code", "known_error": "In our tests on over 100 crystals, our DFT code's and VASP's mean charges of an element differed by 0.01 e in the median, and by about 0.3 e at most, in perchlorates, where our DFT code's match a calculation with all the electrons."}, "notes": ["Sites are numbered by element in the order of the structure's list, and are given only where an element's atoms differ by 0.05 e or more.", "A Bader charge is not an oxidation state: in a salt it's usually smaller, and in an alloy it also counts how the atoms share the space.", "Our own script averages the atoms' charges, and gives any maximum of the density on a bond between two like atoms of a non-metal or metalloid to those atoms.", "Electrons between the atoms, as in an electride, count as an atom's unless the density has a maximum there.", "The values leave out spin–orbit coupling."], "caution": "The crystal's structure or ground state is in some doubt; see the notes after the results.", "structure": {"cell": {"a": 7.961, "c": 4.257}, "sites": [["Ca", "2a", 0, 0, 0], ["Ca", "4h", 0.1601, 0.6601, 0.5], ["Au", "4g", 0.3662, 0.8662, 0]], "relaxed_in": "r²SCAN", "starting_structure": "a calculated one from the Open Quantum Materials Database"}, "values": {"mean_charges_e": {"Ca": 1.26, "Au": -1.83}, "charges_of_unlike_sites_e": {"Ca1": 1.06, "Ca2": 1.35}, "mean_basin_volumes_Å3": {"Ca": 17.1, "Au": 40.9}, "electrons_outside_the_atoms_per_formula_unit": 0.1}, "ground_state": {"method": "r²SCAN", "program": "our DFT code", "energy_above_hull_meV_per_atom": 14, "magnetic_order": "none"}, "notes_on_the_results": {"notes": ["The density has maxima away from the nuclei, whose 0.10 electrons per formula unit belong to no atom.", "The remaining notes are on the crystal's structure and ground state.", "The crystal lies 14 meV per atom above another structure of this formula, one built by analogy with a form of Eu₃Au₂, in space group R-3."]}, "run_times": {"this_property": ["Our DFT code, r²SCAN single point with Bader charges (10 atoms, 350 k-points): 25 s on 4 vCPUs (AMD EPYC)."]}}